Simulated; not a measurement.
{"material": "amorphous Ge₃₆Se₃₆Te₂₈", "nominal_atomic_percent": {"Ge": 36.0, "Se": 36.0, "Te": 28.0}, "how_its_cells_were_made": "A learned potential (a NEP) cooled 6 melts of about 100 atoms (starting temperature 1200 K) at 0.7 K/ps, under 0.3 GPa, and another, PET-MAD, annealed them. VASP, in r²SCAN+rVV10 without spin, then relaxed each glass's atoms and volume at 0 K. The melts were cooled under a load, which was chosen to bring six trial glasses near their measured densities. So fast a quench leaves more disorder than a real glass has, and the composition may really crystallise or unmix.", "cells": 6, "density": {"method": "The volume that VASP's r²SCAN+rVV10 gave after the learned potential's quench.", "known_error": "It was about 4% under the measured density in 32 chalcogenide glasses and films.", "g_per_cm3": 4.86}, "thermal_conductivity": {"method": "Calculated by the harmonic theory of Allen and Feldman, in r²SCAN+rVV10 without spin, by our plane-wave PAW DFT code. That relaxed each cell's atoms again at its volume, to 0.003 eV/Å, and found its force constants by perturbation theory, at 300 eV and Γ. They were interpolated to 4×4×4 wavevectors, with the long-ranged forces of the Born charges. Those forces are left out in cell 3, where the filled and empty levels at that k-point, which may be a defect's, lie within 0.5 eV, and the levels there are smeared by 0.05 eV. A mode's diffusivity sums its couplings to the others by the heat flux, and we gave that sum's delta function a Gaussian's standard deviation of 0.35 to 0.36 meV, which is four spacings of the lower half of the modes. The modes have Bose–Einstein statistics, and the structure is frozen at every temperature. Anharmonicity, the long free paths of sound waves, any electrons' heat and a film's interfaces are left out.", "known_error": "It usually reads low, and it failed its check on changes. For about 35 chalcogenide glasses and films at room temperature, it gave a median of about 0.75 of the measured value, and 0.6 to 1.15 for eight in ten. Most bulk selenides read about 0.7, as did Ge₂Sb₂Te₅, the best-measured film, while one laboratory's films and two Te-rich glasses mostly read high. It followed the changes among bulk Ge–Ga–Se glasses, but among like tellurides it did worse than assuming none. Other temperatures are unchecked, and many such glasses soften or crystallise below 600 K.", "numerical_tests": "In tests on about ten chalcogenide cells, another k-point moved the value at 300 K by up to 4%, and the recommended 500 eV by about 1% at most. Leaving out the Born charges' forces lowered it by 2 to 6%. VASP's force constants, with our own sum, gave 7% more in one cell. Twice the atoms moved GeSe₂'s by −1 ± 3%.", "at_300_k_w_per_m_k": 0.142, "its_standard_error_over_the_cells": 0.003, "by_cell_at_300_k_w_per_m_k": {"1": 0.136, "2": 0.14, "3": 0.145, "4": 0.142, "5": 0.135, "6": 0.153}, "thermal_diffusivity_at_300_k_mm2_per_s": 0.111, "by_temperature_w_per_m_k": {"100 K": 0.13, "150 K": 0.137, "200 K": 0.14, "250 K": 0.141, "300 K": 0.142, "400 K": 0.143, "500 K": 0.143, "600 K": 0.143}}, "minimum_thermal_conductivity": {"method": "Cahill and Pohl's formula, for comparison, with the speeds of sound from Voigt's averages of VASP's r²SCAN+rVV10 elastic constants. For those a learned potential proposed how the ions follow a strain.", "known_error": "It reads high. For about 35 chalcogenides, the value at 300 K was a median 1.3 times the measured one, and 1.1 to 2.1 for eight in ten. Such cells' Young's moduli average about 14% under the measured ones, so the speeds are probably a little low.", "longitudinal_and_transverse_speeds_km_per_s": [2.42, 1.35], "at_300_k_w_per_m_k": 0.28, "at_high_temperature_w_per_m_k": 0.29}, "thermodynamics": {"method": "Our harmonic sums over the same r²SCAN+rVV10 modes of our DFT code, at constant volume.", "known_error": "They weren't checked against measurements. They leave out anharmonicity, expansion, the glass transition and the configurational entropy.", "heat_capacity_j_per_g_k": {"100 K": 0.199, "150 K": 0.234, "200 K": 0.25, "250 K": 0.259, "300 K": 0.264, "400 K": 0.269, "500 K": 0.272, "600 K": 0.273}, "vibrational_entropy_at_300_k_j_per_k_and_mole_of_atoms": 42.5, "zero_point_energy_mev_per_atom": 25.0}, "vibrations": {"method": "Our sums over the same harmonic r²SCAN+rVV10 modes and Allen–Feldman diffusivities of our DFT code, with the cells pooled. A participation ratio is 1 where all atoms share a mode's energy equally.", "known_error": "They weren't checked against measurements. In four cells of various glasses, VASP's wavenumbers agreed within about 5 cm⁻¹ (root mean square). So small a cell describes the lowest band poorly, and overstates a localised mode's participation ratio.", "columns": ["per cent of the modes", "their mean diffusivity in mm²/s", "per cent of the conductivity at 300 K", "their mean participation ratio at Γ", "per cent of the infrared intensity at Γ, by the Born charges of cells 1, 2, 4, 5 and 6"], "by_wavenumber_per_cm": {"0 to 20": [2.2, 0.509, 10.7, 0.33, 0.2], "20 to 40": [8.8, 0.288, 23.8, 0.42, 1.5], "40 to 60": [11.8, 0.204, 22.7, 0.45, 2.8], "60 to 80": [12.7, 0.15, 17.9, 0.44, 4.4], "80 to 100": [11.0, 0.11, 11.3, 0.42, 4.6], "100 to 120": [6.9, 0.069, 4.4, 0.31, 5.3], "120 to 140": [4.8, 0.038, 1.6, 0.2, 5.4], "140 to 160": [5.1, 0.028, 1.3, 0.17, 6.3], "160 to 180": [5.4, 0.02, 1.0, 0.13, 6.8], "180 to 200": [4.9, 0.018, 0.8, 0.11, 7.6], "200 to 220": [5.1, 0.022, 1.0, 0.11, 10.5], "220 to 240": [4.8, 0.024, 1.0, 0.1, 13.2], "240 to 260": [5.6, 0.027, 1.3, 0.13, 13.9], "260 to 280": [4.6, 0.016, 0.6, 0.1, 7.5], "280 to 300": [4.4, 0.014, 0.5, 0.09, 6.5], "300 to 320": [1.8, 0.008, 0.1, 0.06, 3.3], "320 to 340": [0.1, 0.001, 0.0, 0.03, 0.2]}}, "dielectric_response": {"method": "Perturbation theory in r²SCAN+rVV10 by our DFT code, on one shifted k-point, with the ions' part from the harmonic modes at Γ. One soft mode can dominate that part in a cell, so these are medians over cells 1, 2, 4, 5 and 6.", "known_error": "These weren't checked against measurements, and defect levels in a quenched cell's gap can inflate them. In 99 chalcogenide cells the electronic constant was a median 6% above that of a method in VASP, and the static one 9%. In cells 2, 4 and 6, the program warned that the k-points may be too few for this response.", "electronic_dielectric_constant": 10.7, "static_dielectric_constant": 17.9, "mean_born_charges_e": {"Ge": 2.23, "Se": -1.67, "Te": -0.77}}, "run_times": ["r²SCAN+rVV10 relaxation, perturbation theory with a field and Allen–Feldman sums in our DFT code, 5 runs (100 atoms): 1,097 to 1,209 s each on 16 vCPUs (AMD EPYC).", "r²SCAN+rVV10 relaxation, perturbation theory and Allen–Feldman sums in our DFT code (100 atoms): 1,019 s on 16 vCPUs (AMD EPYC)."]}